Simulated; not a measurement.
{"formula": "K3Y(AsO4)2", "space_group": "P-3m1", "property": "electric field gradients and quadrupole couplings", "method": {"name": "r²SCAN", "program": "dft", "known_error": "In our tests on 74 crystals, 83 quadrupole couplings of various elements lay typically 10% from the measured ones, and within 25% four times in five, though small ones can be far off."}, "notes": ["The gradients are for atoms at rest. Vzz is the tensor's principal value of largest size. A coupling is the size of eQVzz/h, for the isotope's tabulated quadrupole moment Q (Stone, IAEA, INDC(NDS)-0833, 2021). A site's number counts its element's sites in the structure's order.", "The remaining notes are on the crystal's structure and ground state.", "The gap in r²SCAN is typically 20 to 30% too narrow, by our tests."], "structure": {"cell": {"a": 5.843, "c": 7.533}, "sites": [["K", "1a", 0, 0, 0], ["K", "2d", "1/3", "2/3", 0.3133], ["Y", "1b", 0, 0, 0.5], ["As", "2d", "1/3", "2/3", 0.763], ["O", "2d", "1/3", "2/3", 0.9811], ["O", "6i", 0.1778, 0.8222, 0.6756]], "relaxed_in": "r²SCAN", "starting_structure": "a calculated one, made by putting other elements into a structure from the Materials Project or the Crystallography Open Database and relaxing it with the learned potential PET-OMat"}, "values": {"sites": {"K1": {"Vzz_1e21_V_per_m2": -0.56, "asymmetry": 0.0, "isotope": "39K", "quadrupole_coupling_size_MHz": 0.811, "highest_NQR_line_MHz": 0.405}, "K2": {"Vzz_1e21_V_per_m2": -0.74, "asymmetry": 0.0, "isotope": "39K", "quadrupole_coupling_size_MHz": 1.08, "highest_NQR_line_MHz": 0.542}, "Y": {"Vzz_1e21_V_per_m2": 0.32, "asymmetry": 0.0}, "As": {"Vzz_1e21_V_per_m2": -9.08, "asymmetry": 0.0, "Vzz_axis": "along c (towards a neighbouring O)", "isotope": "75As", "quadrupole_coupling_size_MHz": 68.3, "highest_NQR_line_MHz": 34.2}, "O1": {"Vzz_1e21_V_per_m2": 13.7, "asymmetry": 0.0, "isotope": "17O", "quadrupole_coupling_size_MHz": 8.49, "highest_NQR_line_MHz": 2.55}, "O2": {"Vzz_1e21_V_per_m2": 11.7, "asymmetry": 0.02, "isotope": "17O", "quadrupole_coupling_size_MHz": 7.26, "highest_NQR_line_MHz": 2.18}}}, "ground_state": {"method": "r²SCAN", "program": "dft", "energy_above_hull_meV_per_atom": 10, "magnetic_order": "none"}, "notes_on_the_results": {"notes": ["By Löwdin's projections, As's p orbital along the axis of Vzz holds 0.68 electrons, and the two across it 0.69 each on average. These counts move charge from anions to cations, so they compare only between sites with like neighbours, and to about 0.03 electron. In our tests an imbalance of under 0.2 electron followed the gradient poorly.", "The remaining notes are on the crystal's structure and ground state.", "The crystal lies 10 meV per atom above another structure of this formula, one built by analogy with a form of K₃LaAs₂O₈, in space group P2_1/m."]}, "run_times": {"this_property": ["r²SCAN single point with electric field gradients (14 atoms, 240 k-points): 17 s on 4 vCPUs (Intel Xeon).", "r²SCAN single point (14 atoms, 240 k-points): 24 s on 4 vCPUs (Intel Xeon).", "Together these used 2.7 vCPU-minutes."]}}